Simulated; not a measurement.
{"guest": "Zr", "face": "hexagonal MoSi₂(10-11)", "about": "Zr in place of Mo, from the face inwards. That bears on whether it gathers at the face of a growing film of MoSi2, or is buried in it. The face was cut from the crystal with a = 4.61, c = 6.60 Å, with Si outermost.", "method": "Plane-wave PAW DFT in VASP 6.6.1, with its usual datasets at 450 eV. rev-vdW-DF2 made the structures, from the proposals of the learned potential PET-MAD. RPBE, BEEF-vdW and r²SCAN+rVV10 are single points on those, with all lengths scaled to each one's own lattice. The face is an ideal one, in a small cell with no other defect, and energies are electronic unless they say otherwise. The slab is Mo18Si40, 10.2 Å thick with its lowest 18 atoms held, in a cell of 0.71 nm² by 23.8 Å. Its k-mesh is 3×3 for structures and 4×4 shifted for energies, which are extrapolated from a Gaussian smearing of 0.2 eV, and have a dipole correction. The slab's runs have no spin, and each state was tested for a magnet from one start in rev-vdW-DF2. Against rev-vdW-DF2's, lengths are +0.5% in RPBE, +0.0% in BEEF-vdW, -0.5% in r²SCAN+rVV10. The guest is counted from solid Zr, and the atom that it replaces from solid Mo, which needn't be in equilibrium with this compound.", "search": "One Mo atom was replaced in each of 4 of its planes. At each site, PET-MAD relaxed 32 starts up to 1.5 Å off the site, and DFT the lowest one or two that stayed within 2.4 Å of it and left the other atoms on theirs. Any structure in which whole planes of the film had slid was set aside, even if lower, since these values are for the unfaulted film. The guest may be lower between the atoms, on top of the face, or where a neighbour has filled the site, none of which is sought here, and nor is any barrier.", "known_errors": ["Our check against measurements, mostly quoted ones, had only lone atoms in pure metals, with no halogen and only two on a lattice site. It added the interstitials' zero-point energies. For the deepest H's energy against the enthalpy of solution in the bulk, in 14 cases (H), rev-vdW-DF2 was off by a mean 0.11 eV (24% of their mean size), and by 21% in the changes between them, which met our mark. The first figure is 42% in RPBE, 52% in BEEF-vdW and 23% in r²SCAN+rVV10. For the face's state against the deepest, beside the enthalpy of segregation, in 15 cases (C, S, Si and H), rev-vdW-DF2 was off by a mean 0.29 eV (23% of their mean size), and by 56% in the changes between them, which missed our mark. The first figure is 25% in RPBE, 25% in BEEF-vdW and 30% in r²SCAN+rVV10. Those on a lattice site were off by 0.70 eV (50%) and 0.75 eV (79%), against measurements that we had marked beforehand as weak.", "In random samples, the differences between a case's states and tops moved by a mean 0.01 eV (1% of their mean size) and at most 0.10 eV, in 174 cases, with two more k-points each way in rev-vdW-DF2. Lone atoms' formation energies then moved by a mean 0.01 eV (1% of their mean size) and at most 0.14 eV, in 171 cases. The Bader charges' grid wasn't tested.", "Our DFT code, a second code with its own datasets, differed on the energies between states and tops by a mean 0.02 eV (1% of their mean size) and at most 0.14 eV, in 122 cases, and in r²SCAN+rVV10 by a mean 0.02 eV (1% of their mean size) and at most 0.15 eV, in 122 cases. It didn't repeat the formation energies.", "On lattice sites, a larger slab moved those differences in rev-vdW-DF2 by a mean 0.11 eV (13% of their mean size) and at most 0.53 eV, in 18 cases, and the formation energies by a mean 0.09 eV (5% of their mean size) and at most 0.59 eV, in 20 cases.", "Between the atoms, a larger slab moved those differences in rev-vdW-DF2 by a mean 0.08 eV (4% of their mean size) and at most 0.37 eV, in 9 cases, and the formation energies by a mean 0.05 eV (4% of their mean size) and at most 0.20 eV, in 9 cases.", "With three times the starts, on the same potential, 1 of 119 states and 1 of 15 tops were new or over 0.05 eV lower."], "sites": [{"site_under_the_outermost_atoms_Å": 1.2, "the_guest_lies": "in the site", "formation_energy_eV": {"rev-vdW-DF2": -0.49, "RPBE": -0.37, "BEEF-vdW": -0.37, "r²SCAN+rVV10": -0.46, "range": "0.12 eV, 28% of their mean size", "signs": "agree"}, "energy_over_that_at_4.6_Å_eV": {"rev-vdW-DF2": -0.59, "RPBE": -0.62, "BEEF-vdW": -0.63, "r²SCAN+rVV10": -0.77, "range": "0.18 eV, 28% of their mean size", "signs": "agree"}, "in_rev-vdW-DF2": {"move_off_the_site_Å": 0.35, "height_over_the_clean_face's_outermost_atoms_Å": -0.86, "nearest_neighbours_Å": {"Si": [2.64, 2.7, 2.74, 2.75, 2.78, 2.79, 2.82, 2.89], "Mo": [3.26, 3.27, 3.29]}, "bader_charge_e": 1.28, "largest_move_of_a_film_atom_Å": 0.26, "it_and_its_neighbours_Å": "Zr 0.00 0.00 -0.86; Si -2.53 -0.74 -1.04; Si 1.91 1.87 -0.54; Si -1.05 -0.27 -3.38; Si -1.29 2.26 0.03; Si 1.39 -1.98 -2.23; Si 0.10 2.46 -2.19; Si 0.07 -2.64 0.11; Si 1.38 0.52 -3.34; Mo -1.07 -2.68 -2.37; Mo 3.16 -0.22 -1.68; Mo -2.39 1.70 -2.35"}}, {"site_under_the_outermost_atoms_Å": 1.7, "the_guest_lies": "in the site", "formation_energy_eV": {"rev-vdW-DF2": -0.64, "RPBE": -0.49, "BEEF-vdW": -0.47, "r²SCAN+rVV10": -0.56, "range": "0.17 eV, 31% of their mean size", "signs": "agree"}, "energy_over_that_at_4.6_Å_eV": {"rev-vdW-DF2": -0.74, "RPBE": -0.74, "BEEF-vdW": -0.73, "r²SCAN+rVV10": -0.86, "range": "0.13 eV, 17% of their mean size", "signs": "agree"}, "in_rev-vdW-DF2": {"move_off_the_site_Å": 0.34, "height_over_the_clean_face's_outermost_atoms_Å": -1.34, "nearest_neighbours_Å": {"Si": [2.64, 2.7, 2.73, 2.74, 2.74, 2.76, 2.78, 2.79, 3.02], "Mo": [3.18, 3.27]}, "bader_charge_e": 1.25, "largest_move_of_a_film_atom_Å": 0.3, "it_and_its_neighbours_Å": "Zr 0.00 0.00 -1.34; Si 2.58 -0.42 -0.93; Si -1.84 -1.78 -2.20; Si 1.30 -1.99 -2.67; Si 1.42 1.79 0.18; Si -1.52 2.14 -0.53; Si -0.04 -2.63 -0.49; Si -0.02 2.41 -2.73; Si -1.78 0.69 -3.36; Si 1.37 0.38 -4.00; Mo -3.16 0.26 -1.21; Mo 2.45 1.91 -2.34"}}, {"site_under_the_outermost_atoms_Å": 2.4, "the_guest_lies": "in the site", "formation_energy_eV": {"rev-vdW-DF2": 0.25, "RPBE": 0.39, "BEEF-vdW": 0.37, "r²SCAN+rVV10": 0.37, "range": "0.14 eV, 41% of their mean size", "signs": "agree"}, "energy_over_that_at_4.6_Å_eV": {"rev-vdW-DF2": 0.15, "RPBE": 0.15, "BEEF-vdW": 0.11, "r²SCAN+rVV10": 0.07, "range": "0.08 eV, 67% of their mean size", "signs": "agree"}, "in_rev-vdW-DF2": {"move_off_the_site_Å": 0.3, "height_over_the_clean_face's_outermost_atoms_Å": -2.08, "nearest_neighbours_Å": {"Si": [2.65, 2.67, 2.68, 2.71, 2.74, 2.75, 2.82, 2.84, 2.86, 2.93], "Mo": [3.0, 3.1, 3.21]}, "bader_charge_e": 1.23, "largest_move_of_a_film_atom_Å": 0.93, "it_and_its_neighbours_Å": "Zr 0.00 0.00 -2.08; Si 2.52 0.79 -2.36; Si -2.53 0.54 -2.73; Si -1.14 -1.51 -3.97; Si 1.28 -1.98 -3.42; Si -1.36 2.07 -0.92; Si -0.12 -2.38 -0.70; Si 1.32 0.40 -4.53; Si -1.55 -0.42 0.27; Si -0.03 2.52 -3.43; Si 1.94 0.67 0.01; Mo 2.35 -1.65 -1.20; Mo 1.08 2.78 -1.22; Mo -2.54 -1.94 -1.73"}}, {"site_under_the_outermost_atoms_Å": 4.6, "the_guest_lies": "in the site", "formation_energy_eV": {"rev-vdW-DF2": 0.1, "RPBE": 0.24, "BEEF-vdW": 0.26, "r²SCAN+rVV10": 0.3, "range": "0.20 eV, 89% of their mean size", "signs": "agree"}, "in_rev-vdW-DF2": {"move_off_the_site_Å": 0.06, "height_over_the_clean_face's_outermost_atoms_Å": -4.51, "nearest_neighbours_Å": {"Si": [2.6, 2.63, 2.64, 2.66, 2.7, 2.71, 2.75, 2.76, 2.78, 2.8], "Mo": [3.14, 3.15, 3.17, 3.18]}, "bader_charge_e": 1.16, "largest_move_of_a_film_atom_Å": 0.11, "it_and_its_neighbours_Å": "Zr 0.00 0.00 -4.51; Si 1.82 1.78 -3.98; Si -2.52 -0.77 -4.49; Si -1.09 -0.28 -6.90; Si 1.76 -0.67 -2.64; Si -0.04 -2.40 -3.28; Si 0.06 2.44 -5.70; Si 1.34 0.47 -6.87; Si 1.40 -2.06 -5.71; Si -1.40 -0.43 -2.15; Si -1.40 2.10 -3.29; Mo -1.09 -2.72 -5.65; Mo -2.43 1.67 -5.63; Mo 3.11 -0.25 -5.11; Mo 0.44 1.32 -1.65"}}], "run_times": ["rev-vdW-DF2 single points on a crystal at several volumes in VASP, 3 runs (1 to 9 atoms): 289 to 502 s each on 16 vCPUs (AMD EPYC, Intel Xeon).", "RPBE single points on a crystal at several volumes in VASP, 3 runs (1 to 9 atoms): 25 to 166 s each on 16 vCPUs (AMD EPYC, Intel Xeon).", "BEEF-vdW single points on a crystal at several volumes in VASP, 3 runs (1 to 9 atoms): 356 to 733 s each on 16 vCPUs (AMD EPYC, Intel Xeon).", "r²SCAN+rVV10 single points on a crystal at several volumes in VASP, 3 runs (1 to 9 atoms): 94 to 584 s each on 16 vCPUs (AMD EPYC).", "a search with the learned potential PET-MAD, 5 runs (58 atoms): 44 to 98 s each on 16 vCPUs (AMD EPYC).", "rev-vdW-DF2 relaxation of a slab in VASP, with the learned potential PET-MAD choosing the steps, 8 runs (58 atoms): 481 to 1,254 s each on 16 vCPUs (AMD EPYC, Intel Xeon).", "rev-vdW-DF2 single point on a slab in VASP, with Bader's charges by critic2, 5 runs (58 atoms): 351 to 510 s each on 16 vCPUs (AMD EPYC, Intel Xeon).", "RPBE, BEEF-vdW and r²SCAN+rVV10 single points on a slab in VASP, 5 runs (58 atoms): 1,557 to 1,987 s each on 16 vCPUs (AMD EPYC).", "rev-vdW-DF2 test for spin in VASP, 5 runs (58 atoms): 652 to 1,152 s each on 16 vCPUs (AMD EPYC, Intel Xeon)."]}